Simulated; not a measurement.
{"formula": "KMo2(P2O7)2", "space_group": "P-1", "property": "magnetic ground state among collinear orders", "method": {"name": "r²SCAN+U (U = 2.7 eV on Mo)", "program": "dft", "known_error": "On oxides and halides with a U in our tests, it told rightly whether a magnet has a net moment or is an antiferromagnet in 158 of 184, missed measured ordered moments by 0.3 μB on average, and gave an order to 10 of 11 that really have none. Its competing phases and elements may have used any of our builds. Put on one zero, their energies agreed within 0.13 meV per atom in nine of ten, but about one magnetic run in fifty ended in another state."}, "notes": ["The moments are spins alone, and a site's is that within a sphere whose radius is about 0.4 of its atom's shortest bond. That holds only a third to three quarters of a 4d or 5d ion's spin.", "A label such as Mo1 counts that element's sites, in the structure's order.", "The gap in r²SCAN+U may be too narrow, but a U on Mo or W can also open a gap in a crystal that is really a metal."], "caution": "Some of these results are doubtful; see the notes after them.", "values": {"magnetic_order": "antiferromagnetic", "kind_of_order_is_decided_in_this_method": true, "net_moment_μB_per_formula_unit": 0.0, "site_moments_μB": {"Mo1": [1.77, -1.77], "Mo2": [1.14, -1.14]}, "list_of_orders": [{"order": "the ground state's order (spins opposed in none of the Mo1–Mo1 pairs at 4.92 Å, all of the Mo1–Mo2 pairs at 5.49 Å and all of the Mo1–Mo1 pairs at 7.33 Å)", "energy_meV_per_magnetic_atom": -1.3}, {"order": "parallel spins", "energy_meV_per_magnetic_atom": 0}, {"order": "spins opposed in all of the Mo1–Mo1 pairs at 4.92 Å, all of the Mo1–Mo2 pairs at 5.49 Å and none of the Mo1–Mo1 pairs at 7.33 Å", "energy_meV_per_magnetic_atom": 0.1}]}, "structure": {"cell": {"a": 4.924, "b": 7.329, "c": 8.145, "alpha": 90.33, "beta": 93.07, "gamma": 105.04}, "sites": [["K", "1a", 0, 0, 0], ["Mo", "1b", 0, 0, 0.5], ["Mo", "1e", 0.5, 0.5, 0], ["P", "2i", 0.0108, 0.6135, 0.7497], ["P", "2i", 0.373, 0.7615, 0.3015], ["O", "2i", 0.0897, 0.7895, 0.6535], ["O", "2i", 0.1475, 0.3539, 0.0981], ["O", "2i", 0.1759, 0.8898, 0.2999], ["O", "2i", 0.1961, 0.5519, 0.3554], ["O", "2i", 0.2697, 0.5461, 0.8038], ["O", "2i", 0.3864, 0.1893, 0.5725], ["O", "2i", 0.4554, 0.74, 0.1238]], "relaxed_in": "r²SCAN+U (U = 2.7 eV on Mo)", "starting_structure": "a calculated one from the Materials Project"}, "ground_state": {"method": "r²SCAN+U", "program": "dft", "energy_above_hull_meV_per_atom": 0}, "notes_on_the_results": {"notes": ["By their coarse meshes of k-points, the list's energies can be several meV off.", "Spins are parallel out to 4.92 Å, and opposed in all of the Mo1–Mo2 pairs at 5.49 Å and in none at 5.71 Å. The spins form alternating (011) layers, 5.3 Å apart.", "This is the lowest state found from 13 collinear starts. The list's distances and energies, per Mo, are from rougher runs with fewer k-points, on the structure relaxed from parallel spins. With the full k-points, and relaxed only where that promised a gain, this state lies 1.3 meV per Mo below parallel spins. Relaxing this order promised next to no gain, so its structure is the one to which the parallel start relaxed. The list leaves out further states, from +0.6 up.", "The electrons with a U may settle in several states, and this is the lowest that a search found in this cell."]}}